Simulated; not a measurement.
{"formula": "Ba2BiRhO6", "space_group": "Fm-3m", "property": "magnetic ground state among collinear orders", "method": {"name": "r²SCAN", "program": "dft", "known_error": "On oxides and halides that come out as metals without a U in our tests, it told rightly whether a magnet has a net moment or is an antiferromagnet in 25 of 44, and gave moments to 32 of 38 that have no magnetic order. Its competing phases and elements may have used any of our builds. Put on one zero, their energies agreed within 0.13 meV per atom in nine of ten, but about one magnetic run in fifty ended in another state."}, "notes": ["The moments are spins alone, and a site's is that within a sphere whose radius is about 0.4 of its atom's shortest bond. That holds only a third to three quarters of a 4d or 5d ion's spin.", "The values with spin–orbit coupling rest on a further run, with no atom moved and the spins started along c. All the others leave it out.", "Without a U, r²SCAN can turn an insulating oxide or halide with moments into a metal.", "The magnetic orders were compared without spin–orbit coupling, which is strong on Rh, and can change which is lowest.", "r²SCAN can give a metal moments that are too large, or that the real one lacks, and can choose the wrong order."], "caution": "Some of these results are doubtful; see the notes after them.", "values": {"magnetic_order": "ferromagnetic", "kind_of_order_is_decided_in_this_method": true, "net_moment_μB_per_formula_unit": 1.93, "magnetisation_T": 0.15, "site_moments_μB": {"Rh": 0.93, "O": 0.12}, "spin_polarisation_at_fermi_level_percent": -92, "with_spin_orbit": {"sizes_of_spin_moments_μB": {"Rh": 0.92}, "net_spin_moment_μB_per_formula_unit": 1.86}, "without_it_on_the_same_k_points": {"sizes_of_spin_moments_μB": {"Rh": 0.92}, "net_spin_moment_μB_per_formula_unit": 1.87}, "list_of_orders": [{"order": "parallel spins", "energy_meV_per_magnetic_atom": 0}, {"order": "spins opposed in 1/4 of the Rh–Rh pairs at 5.97 Å", "energy_meV_per_magnetic_atom": 11.8}, {"order": "spins opposed in half of the Rh–Rh pairs at 5.97 Å", "energy_meV_per_magnetic_atom": 24}, {"order": "spins opposed in 2/3 of the Rh–Rh pairs at 5.97 Å", "energy_meV_per_magnetic_atom": 54}]}, "structure": {"cell": {"a": 8.45}, "sites": [["Ba", "8c", 0.25, 0.25, 0.25], ["Bi", "4a", 0, 0, 0], ["Rh", "4b", 0.5, 0.5, 0.5], ["O", "24e", 0.2665, 0, 0]], "relaxed_in": "r²SCAN", "starting_structure": "a calculated one from the Open Quantum Materials Database"}, "ground_state": {"method": "r²SCAN", "program": "dft", "energy_above_hull_meV_per_atom": 65}, "notes_on_the_results": {"notes": ["By their coarse meshes of k-points, the list's energies can be several meV off.", "The polarisation is averaged over about 0.1 eV, and is negative since it favours the minority spin.", "This is the lowest state found from nine collinear starts. The list's distances and energies, per Rh, are from rougher runs with fewer k-points, on the structure relaxed from parallel spins. With the two compared states relaxed and with the full k-points, the best other state of short period (spins opposed in 2/3 of the pairs at 5.97 Å) lies 17.4 meV per Rh higher. An order that turns over less often, as with two layers up and two down, or unevenly, as with one spin in four, lies closer to parallel spins, at +12.2 meV per Rh with the full k-points, but isn't counted as the best other state. The list leaves out the state without moments, which lies at +295."]}}